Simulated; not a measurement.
{"formula": "CuHg2GaTe4", "space_group": "I-42m", "property": "band gap", "method": {"name": "HSE06, without phonons or spin–orbit coupling, but for the values that name the coupling", "program": "dft", "known_error": "In our tests on 80 compounds of Cu or Ag, HSE06 missed the measured gap by 0.35 eV on average, and was usually too narrow."}, "notes": ["The change that spin–orbit coupling makes to the gap is from HSE06 made self-consistent with it."], "caution": "Some of these results are doubtful; see the notes after them.", "structure": {"cell": {"a": 6.215, "c": 12.687}, "sites": [["Cu", "2a", 0, 0, 0], ["Hg", "4d", 0, 0.5, 0.25], ["Ga", "2b", 0, 0, 0.5], ["Te", "8i", 0.245, 0.245, 0.1118]], "relaxed_in": "r²SCAN+rVV10", "starting_structure": "a calculated one, made by putting other elements into a structure from the Materials Project or the Crystallography Open Database and relaxing it with the learned potential PET-OMat"}, "values": {"band_gap_eV": 0.59, "gap_type": "direct", "valence_top_at": "Γ", "conduction_bottom_at": "Γ", "least_direct_gap_eV": 0.59, "band_gap_with_spin_orbit_eV": 0.31, "least_direct_gap_with_spin_orbit_eV": 0.31}, "ground_state": {"method": "r²SCAN+rVV10", "program": "dft", "energy_above_hull_meV_per_atom": 13, "band_gap_eV": 0.08, "band_gap_with_spin_orbit_eV": 0.0, "magnetic_order": "none"}, "notes_on_the_results": {"notes": ["In so narrow a gap the coupling may have inverted the bands, which this calculation doesn't check.", "The remaining notes are on the crystal's structure and ground state.", "Another structure of this formula, one from Alexandria in space group I-4, lies 13 meV per atom below the crystal."]}, "run_times": {"this_property": ["HSE06 single point, 2 runs (8 atoms, 75 k-points): 38 to 41 s each on 16 vCPUs (AMD EPYC).", "HSE06 single point with band energies (8 atoms, 75 k-points, bands at 3 k-points): 83 s on 16 vCPUs (AMD EPYC).", "HSE06+SOC single point with band energies, 3 runs (8 atoms, 75 k-points): from 4.1 min (bands at 1 k-point) to 5.9 min (bands at 3 k-points) on 32 vCPUs (AMD EPYC), summing to 16 min.", "Together these used 9.0 vCPU-hours."]}}